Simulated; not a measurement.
{"material": "amorphous Pr₀.₇Ga₀.₃O₁.₅ on Ge", "family": "amorphous insulators on silicon, germanium and other cubic channels", "design": {"channel": "Ge", "host": "Pr", "guest": "Ga", "share": 0.3, "nitrogen": 0}, "what": "one periodic stack of amorphous Pr₀.₇Ga₀.₃O₁.₅ and Ge(001), with two interfaces", "formula": "Ga15Pr35Ge88O91", "method": "A stack is periodic, with two abrupt interfaces on Ge(001), and has no native oxide, interlayer, hydrogen or fixed charge. The insulator has just enough extra anions to take the electrons of the faces' cut bonds. The insulator was melted and quenched between the faces by the learned potential PET-MAD, with every mass set to 25 u, under restraints that keep the channel whole, its back bonds free of anions, the anions apart and the film unpolarised. Then r²SCAN relaxed it for up to about eight steps at one k-point, with the channel's inner planes held, and lined up the two sides by the potentials at their atoms. The insulator's edges are medians over 6 cells of the glass alone, which PET-MAD quenched and r²SCAN relaxed. They are from PBE0 with 1/ε∞ of exact exchange, in one snapshot of PET-MAD's zero-point and 300 K vibrations. The channel's edges are HSE06's at r²SCAN's lattice, with the valence edge raised as spin–orbit coupling raises r²SCAN's. The code is our DFT code, but for the channel's lattice and spin–orbit shift and the glass's ε∞, which are VASP's.", "check_against_measurements": {"summary": "This method failed its check, against internal photoemission from one group on 12 channels and photoemission from seven groups on silicon. Between channels, a change in the insulator's conduction edge over the channel's valence edge was 0.68 eV off (root mean square), where 0.5 was allowed and predicting no change gives 0.70. A change of insulator was 0.69 eV off for electrons, against 0.64, and 0.87 for holes, against 0.92. Without silica, both were about twice as far off as predicting no change. Against internal photoemission, the conduction edges of insulators other than silica lay 0.5 eV too low on silicon, on average, and 0.5 eV too high on germanium. Barriers for holes were 0.7 eV too high on average, and Al₂O₃'s and HfO₂'s on silicon 0.9 to 2.3 eV too high. Nine of the alloy channels weren't compared, SiGe among them. The channel's gap, which the barrier for electrons subtracts, is unchecked, as are the density, the permittivity and the bonds.", "properties": {}}, "known_limit": "Where our DFT code holds a lanthanide's 4f shell in the core, it uses pslibrary's PAW files with an added f projector. That projector was set by agreement with VASP, so a repeat in VASP isn't wholly independent.", "caveats": ["The potential feels no long-range field, and it sets where the ions near the interface end up, and so the interface's dipole. Melting eight pairs again in r²SCAN moved their mean barriers by up to 0.7 eV, and the standard errors leave that out.", "A stack has a gap if r²SCAN gives it over 0.3 eV at its one k-point. The others are averaged in, and the mean is unsound if they are the majority.", "The learned potential treated Pr as La. DFT has Pr with its 4f shell in the core, so the edges leave out any 4f levels.", "By our own rule, a cell is partly crystallised if its cations' strongest Bragg peak is over half a perfect crystal's. Glassy ones have 0.15 to 0.4 of it, and some lie between.", "The hybrid's gaps of these glasses can miss those of real films by about 2 eV either way. Silica's is 9.9 eV against a measured 8.9 (Afanas'ev and Stesmans, 2000)."], "this_stack": {"electron_barrier_ev": 2.726, "hole_barrier_ev": 1.808, "r2scan_gap_at_one_k_point_ev": 0.974}, "mean_of_all_stacks": {"electron_barrier_ev": 2.487, "hole_barrier_ev": 2.048, "percent_with_a_gap": 80.0}, "partly_crystallised": false, "strongest_bragg_peak_of_the_cations": 0.212, "mean_atom_of_the_channel_faces": {"bonds_to_insulator_anions": 2.0, "bonds_to_insulator_cations": 0.0, "bonds_along_the_face": 0.0, "share_with_under_four_bonds": 0.0}, "largest_force_left_ev_angstrom": 0.059, "quench_ps": 14.1, "structure_from_learned_potential": {"lattice_angstrom": [[11.361, 0.0, 0.0], [0.0, 11.361, 0.0], [0.0, 0.0, 33.592]], "sites_fractional": [["Ge", 0.9765, 0.9867, 0.4203], ["Ge", 0.2718, 0.2547, 0.4242], ["Ge", 0.0352, 0.5083, 0.4218], ["Ge", 0.2503, 0.7352, 0.4233], ["Ge", 0.5187, 0.0179, 0.415], ["Ge", 0.7247, 0.2247, 0.4282], ["Ge", 0.4776, 0.4708, 0.4252], ["Ge", 0.7795, 0.7531, 0.4189], ["Ge", 0.1359, 0.3664, 0.3804], ["Ge", 0.3797, 0.1304, 0.3769], ["Ge", 0.1307, 0.8764, 0.3829], ["Ge", 0.3803, 0.6171, 0.381], ["Ge", 0.6279, 0.3717, 0.3842], ["Ge", 0.8647, 0.1277, 0.3809], ["Ge", 0.6326, 0.8683, 0.3804], ["Ge", 0.892, 0.6177, 0.379], ["Ge", 0.9995, 0.2491, 0.3397], ["Ge", 0.2507, 0.0017, 0.3389], ["Ge", 0.0067, 0.7533, 0.3381], ["Ge", 0.2509, 0.4991, 0.338], ["Ge", 0.5051, 0.2563, 0.3376], ["Ge", 0.7498, 0.9979, 0.3376], ["Ge", 0.5012, 0.7478, 0.3393], ["Ge", 0.7512, 0.4987, 0.3403], ["Ge", 0.125, 0.125, 0.2959], ["Ge", 0.375, 0.375, 0.2959], ["Ge", 0.125, 0.625, 0.2959], ["Ge", 0.375, 0.875, 0.2959], ["Ge", 0.625, 0.125, 0.2959], ["Ge", 0.875, 0.375, 0.2959], ["Ge", 0.625, 0.625, 0.2959], ["Ge", 0.875, 0.875, 0.2959], ["Ge", 0.0, 0.0, 0.2536], ["Ge", 0.25, 0.25, 0.2536], ["Ge", 0.0, 0.5, 0.2536], ["Ge", 0.25, 0.75, 0.2536], ["Ge", 0.5, 0.0, 0.2536], ["Ge", 0.75, 0.25, 0.2536], ["Ge", 0.5, 0.5, 0.2536], ["Ge", 0.75, 0.75, 0.2536], ["Ge", 0.125, 0.375, 0.2114], ["Ge", 0.375, 0.125, 0.2114], ["Ge", 0.125, 0.875, 0.2114], ["Ge", 0.375, 0.625, 0.2114], ["Ge", 0.625, 0.375, 0.2114], ["Ge", 0.875, 0.125, 0.2114], ["Ge", 0.625, 0.875, 0.2114], ["Ge", 0.875, 0.625, 0.2114], ["Ge", 0.0, 0.25, 0.1691], ["Ge", 0.25, 0.0, 0.1691], ["Ge", 0.0, 0.75, 0.1691], ["Ge", 0.25, 0.5, 0.1691], ["Ge", 0.5, 0.25, 0.1691], ["Ge", 0.75, 0.0, 0.1691], ["Ge", 0.5, 0.75, 0.1691], ["Ge", 0.75, 0.5, 0.1691], ["Ge", 0.125, 0.125, 0.1268], ["Ge", 0.375, 0.375, 0.1268], ["Ge", 0.125, 0.625, 0.1268], ["Ge", 0.375, 0.875, 0.1268], ["Ge", 0.625, 0.125, 0.1268], ["Ge", 0.875, 0.375, 0.1268], ["Ge", 0.625, 0.625, 0.1268], ["Ge", 0.875, 0.875, 0.1268], ["Ge", 0.0003, 0.0016, 0.0851], ["Ge", 0.2438, 0.2543, 0.085], ["Ge", 0.0, 0.5005, 0.0825], ["Ge", 0.2515, 0.7506, 0.0829], ["Ge", 0.5004, 0.9985, 0.0825], ["Ge", 0.7509, 0.2495, 0.0829], ["Ge", 0.5022, 0.4982, 0.0845], ["Ge", 0.7474, 0.7535, 0.0841], ["Ge", 0.1269, 0.3774, 0.0385], ["Ge", 0.3627, 0.1234, 0.0444], ["Ge", 0.1268, 0.8819, 0.0425], ["Ge", 0.3843, 0.6272, 0.0418], ["Ge", 0.6201, 0.3701, 0.0407], ["Ge", 0.8796, 0.125, 0.0413], ["Ge", 0.6281, 0.875, 0.0383], ["Ge", 0.8727, 0.6313, 0.0418], ["Ge", 0.0244, 0.2235, 0.9972], ["Ge", 0.2354, 0.0153, 0.9972], ["Ge", 0.9805, 0.7829, 0.0019], ["Ge", 0.2748, 0.4943, 0.999], ["Ge", 0.4606, 0.2673, 0.0035], ["Ge", 0.7681, 0.9922, 0.9973], ["Ge", 0.5259, 0.7251, 0.9961], ["Ge", 0.7339, 0.5136, 0.0019], ["O", 0.1952, 0.3379, 0.5954], ["Ga", 0.0283, 0.6908, 0.7685], ["O", 0.42, 0.8797, 0.8708], ["O", 0.6102, 0.3727, 0.9203], ["Ga", 0.436, 0.8391, 0.4892], ["O", 0.0482, 0.7392, 0.9575], ["Pr", 0.219, 0.9384, 0.8208], ["O", 0.2667, 0.6113, 0.5568], ["O", 0.4835, 0.6313, 0.7735], ["Pr", 0.8314, 0.8206, 0.6781], ["O", 0.4731, 0.1868, 0.9587], ["Pr", 0.8137, 0.8657, 0.7858], ["O", 0.167, 0.8841, 0.5702], ["O", 0.3955, 0.8964, 0.774], ["O", 0.5004, 0.3672, 0.5461], ["O", 0.5219, 0.5385, 0.4695], ["Ga", 0.53, 0.7102, 0.6404], ["O", 0.2558, 0.5854, 0.8467], ["O", 0.8692, 0.3585, 0.7951], ["Pr", 0.818, 0.1459, 0.6804], ["O", 0.5292, 0.1398, 0.8862], ["Pr", 0.5453, 0.9593, 0.7293], ["Pr", 0.9531, 0.1489, 0.822], ["O", 0.0705, 0.1166, 0.5441], ["O", 0.2149, 0.1887, 0.4671], ["Ga", 0.5661, 0.6769, 0.7283], ["Ga", 0.6421, 0.6273, 0.4909], ["Pr", 0.6649, 0.4506, 0.6538], ["O", 0.4802, 0.7624, 0.6905], ["Pr", 0.9844, 0.9733, 0.5946], ["O", 0.519, 0.0546, 0.6059], ["O", 0.165, 0.8262, 0.8782], ["Pr", 0.1798, 0.2512, 0.8892], ["Pr", 0.2459, 0.8848, 0.7148], ["O", 0.4929, 0.7935, 0.5958], ["Pr", 0.1439, 0.6944, 0.6121], ["O", 0.1739, 0.7627, 0.7697], ["Pr", 0.0001, 0.4038, 0.607], ["O", 0.564, 0.7617, 0.5068], ["O", 0.6914, 0.2591, 0.6196], ["O", 0.9926, 0.966, 0.792], ["Ga", 0.4867, 0.2778, 0.912], ["O", 0.0214, 0.4545, 0.4705], ["O", 0.0779, 0.425, 0.8959], ["O", 0.7886, 0.1919, 0.8586], ["O", 0.6787, 0.5563, 0.5378], ["Pr", 0.5256, 0.7799, 0.8233], ["O", 0.439, 0.1908, 0.7494], ["O", 0.308, 0.1245, 0.5529], ["Pr", 0.7129, 0.3264, 0.5515], ["Pr", 0.9919, 0.4876, 0.8388], ["Ga", 0.1156, 0.1547, 0.67], ["O", 0.8941, 0.8973, 0.8686], ["O", 0.936, 0.7475, 0.7297], ["O", 0.1845, 0.0425, 0.7579], ["O", 0.8049, 0.4628, 0.9588], ["O", 0.9527, 0.78, 0.6209], ["Pr", 0.8191, 0.6632, 0.5793], ["Ga", 0.1839, 0.1893, 0.578], ["O", 0.0592, 0.0099, 0.6887], ["Pr", 0.4909, 0.9806, 0.9287], ["O", 0.6292, 0.9638, 0.7976], ["Pr", 0.2002, 0.9758, 0.5111], ["O", 0.4649, 0.2762, 0.6618], ["O", 0.8659, 0.8764, 0.4397], ["O", 0.6225, 0.5355, 0.7137], ["O", 0.2269, 0.5618, 0.9553], ["Ga", 0.8667, 0.7425, 0.8632], ["O", 0.3048, 0.1295, 0.8279], ["O", 0.7075, 0.7268, 0.8506], ["O", 0.3707, 0.3799, 0.9819], ["O", 0.6953, 0.6906, 0.64], ["O", 0.969, 0.2741, 0.9517], ["O", 0.2966, 0.7593, 0.4742], ["Pr", 0.0332, 0.9285, 0.9148], ["O", 0.4132, 0.9426, 0.5297], ["O", 0.9351, 0.6921, 0.8143], ["O", 0.9168, 0.3124, 0.5494], ["O", 0.7087, 0.0569, 0.9544], ["O", 0.9984, 0.197, 0.7487], ["O", 0.9908, 0.03, 0.4717], ["O", 0.2467, 0.8166, 0.6515], ["Pr", 0.3404, 0.951, 0.6091], ["O", 0.6055, 0.125, 0.4426], ["Ga", 0.3867, 0.1751, 0.6972], ["O", 0.4784, 0.773, 0.9493], ["O", 0.2929, 0.9598, 0.9528], ["Pr", 0.3012, 0.427, 0.656], ["O", 0.8226, 0.9918, 0.6337], ["O", 0.371, 0.4058, 0.8036], ["O", 0.8837, 0.8939, 0.9791], ["O", 0.3419, 0.4516, 0.7227], ["O", 0.0541, 0.8068, 0.4972], ["O", 0.8338, 0.8924, 0.54], ["O", 0.1608, 0.0912, 0.6217], ["Ga", 0.7477, 0.3296, 0.8304], ["Pr", 0.2789, 0.5781, 0.7738], ["Pr", 0.6187, 0.9516, 0.5589], ["O", 0.1261, 0.1154, 0.9757], ["O", 0.6356, 0.6194, 0.9781], ["Pr", 0.4583, 0.5658, 0.5577], ["O", 0.2336, 0.2387, 0.6948], ["O", 0.9945, 0.2612, 0.6624], ["O", 0.0041, 0.5897, 0.5655], ["O", 0.1443, 0.6206, 0.4348], ["Pr", 0.9459, 0.3849, 0.7311], ["O", 0.8064, 0.4794, 0.6065], ["O", 0.6202, 0.0992, 0.6864], ["Ga", 0.0138, 0.0331, 0.7416], ["O", 0.4849, 0.5924, 0.8706], ["O", 0.3825, 0.3556, 0.4453], ["O", 0.606, 0.3059, 0.8088], ["O", 0.3767, 0.0198, 0.6839], ["Pr", 0.6739, 0.5655, 0.902], ["O", 0.4234, 0.9485, 0.4486], ["O", 0.6255, 0.1383, 0.5335], ["Pr", 0.0092, 0.5275, 0.9461], ["Pr", 0.302, 0.7092, 0.9045], ["Pr", 0.5245, 0.397, 0.7537], ["Pr", 0.5098, 0.1217, 0.8197], ["Pr", 0.7737, 0.2528, 0.9238], ["O", 0.7701, 0.6736, 0.4634], ["O", 0.6775, 0.7931, 0.7365], ["O", 0.3639, 0.3512, 0.8879], ["Pr", 0.4477, 0.2028, 0.5133], ["O", 0.1249, 0.522, 0.6496], ["O", 0.7914, 0.2707, 0.472], ["O", 0.7746, 0.3454, 0.7015], ["O", 0.9056, 0.6236, 0.8967], ["O", 0.0658, 0.529, 0.768], ["Pr", 0.994, 0.2486, 0.4938], ["O", 0.1014, 0.2965, 0.8267], ["O", 0.7936, 0.4318, 0.8693], ["O", 0.4741, 0.553, 0.6287], ["Ga", 0.9186, 0.8868, 0.4952], ["Pr", 0.1222, 0.6194, 0.5102], ["Ga", 0.5712, 0.1671, 0.6389], ["O", 0.843, 0.9915, 0.7281], ["Pr", 0.2338, 0.2386, 0.7748], ["Ga", 0.3798, 0.4777, 0.8533], ["O", 0.0826, 0.0813, 0.8718]]}, "structure_after_r2scan": {"lattice_angstrom": [[11.361, 0.0, 0.0], [0.0, 11.361, 0.0], [0.0, 0.0, 33.592]], "sites_fractional": [["Ge", 0.973, 0.9887, 0.4202], ["Ge", 0.2679, 0.2546, 0.4259], ["Ge", 0.0303, 0.5068, 0.4234], ["Ge", 0.237, 0.7354, 0.424], ["Ge", 0.5209, 0.0062, 0.4127], ["Ge", 0.719, 0.2149, 0.4268], ["Ge", 0.4767, 0.4667, 0.4234], ["Ge", 0.7714, 0.7596, 0.4195], ["Ge", 0.1335, 0.3676, 0.3813], ["Ge", 0.3758, 0.1256, 0.3794], ["Ge", 0.1253, 0.8762, 0.3831], ["Ge", 0.375, 0.6197, 0.383], ["Ge", 0.6225, 0.3642, 0.3831], ["Ge", 0.8646, 0.1276, 0.3799], ["Ge", 0.6355, 0.8687, 0.3759], ["Ge", 0.8836, 0.6157, 0.3819], ["Ge", 0.9995, 0.2497, 0.339], ["Ge", 0.2484, 0.9999, 0.3388], ["Ge", 0.0013, 0.7491, 0.339], ["Ge", 0.2505, 0.4997, 0.3383], ["Ge", 0.4993, 0.2501, 0.3374], ["Ge", 0.7534, 0.9994, 0.3355], ["Ge", 0.4984, 0.7453, 0.3386], ["Ge", 0.7481, 0.4958, 0.3403], ["Ge", 0.125, 0.125, 0.2959], ["Ge", 0.375, 0.375, 0.2959], ["Ge", 0.125, 0.625, 0.2959], ["Ge", 0.375, 0.875, 0.2959], ["Ge", 0.625, 0.125, 0.2959], ["Ge", 0.875, 0.375, 0.2959], ["Ge", 0.625, 0.625, 0.2959], ["Ge", 0.875, 0.875, 0.2959], ["Ge", 0.0, 0.0, 0.2536], ["Ge", 0.25, 0.25, 0.2536], ["Ge", 0.0, 0.5, 0.2536], ["Ge", 0.25, 0.75, 0.2536], ["Ge", 0.5, 0.0, 0.2536], ["Ge", 0.75, 0.25, 0.2536], ["Ge", 0.5, 0.5, 0.2536], ["Ge", 0.75, 0.75, 0.2536], ["Ge", 0.125, 0.375, 0.2114], ["Ge", 0.375, 0.125, 0.2114], ["Ge", 0.125, 0.875, 0.2114], ["Ge", 0.375, 0.625, 0.2114], ["Ge", 0.625, 0.375, 0.2114], ["Ge", 0.875, 0.125, 0.2114], ["Ge", 0.625, 0.875, 0.2114], ["Ge", 0.875, 0.625, 0.2114], ["Ge", 0.0, 0.25, 0.1691], ["Ge", 0.25, 0.0, 0.1691], ["Ge", 0.0, 0.75, 0.1691], ["Ge", 0.25, 0.5, 0.1691], ["Ge", 0.5, 0.25, 0.1691], ["Ge", 0.75, 0.0, 0.1691], ["Ge", 0.5, 0.75, 0.1691], ["Ge", 0.75, 0.5, 0.1691], ["Ge", 0.125, 0.125, 0.1268], ["Ge", 0.375, 0.375, 0.1268], ["Ge", 0.125, 0.625, 0.1268], ["Ge", 0.375, 0.875, 0.1268], ["Ge", 0.625, 0.125, 0.1268], ["Ge", 0.875, 0.375, 0.1268], ["Ge", 0.625, 0.625, 0.1268], ["Ge", 0.875, 0.875, 0.1268], ["Ge", 0.9992, 0.0019, 0.0856], ["Ge", 0.2432, 0.2556, 0.086], ["Ge", 0.9981, 0.5023, 0.0829], ["Ge", 0.25, 0.752, 0.0837], ["Ge", 0.4988, 0.9998, 0.0832], ["Ge", 0.7485, 0.2523, 0.0839], ["Ge", 0.4999, 0.5004, 0.0845], ["Ge", 0.7466, 0.7552, 0.0844], ["Ge", 0.1261, 0.3784, 0.0401], ["Ge", 0.3625, 0.1266, 0.0455], ["Ge", 0.1251, 0.8821, 0.0428], ["Ge", 0.3793, 0.6291, 0.0421], ["Ge", 0.6199, 0.3732, 0.0407], ["Ge", 0.8767, 0.1274, 0.0434], ["Ge", 0.6269, 0.8789, 0.0388], ["Ge", 0.8726, 0.6347, 0.0417], ["Ge", 0.0185, 0.2282, 0.0001], ["Ge", 0.2302, 0.0221, 0.9992], ["Ge", 0.979, 0.7868, 0.0006], ["Ge", 0.2688, 0.4959, 0.9998], ["Ge", 0.4598, 0.2702, 0.0045], ["Ge", 0.7667, 0.9992, 0.9983], ["Ge", 0.5212, 0.7307, 0.9977], ["Ge", 0.7307, 0.52, 0.0024], ["O", 0.1746, 0.3367, 0.5988], ["Ga", 0.0114, 0.7049, 0.77], ["O", 0.4084, 0.8857, 0.8739], ["O", 0.6015, 0.3777, 0.9247], ["Ga", 0.4182, 0.8358, 0.487], ["O", 0.043, 0.7454, 0.9559], ["Pr", 0.1994, 0.9494, 0.8203], ["O", 0.2417, 0.6198, 0.558], ["O", 0.4524, 0.6419, 0.7755], ["Pr", 0.8139, 0.8351, 0.6792], ["O", 0.4683, 0.189, 0.9601], ["Pr", 0.7942, 0.8695, 0.7869], ["O", 0.1573, 0.8863, 0.5734], ["O", 0.3783, 0.9174, 0.7777], ["O", 0.4777, 0.3935, 0.5535], ["O", 0.5356, 0.5202, 0.4673], ["Ga", 0.5073, 0.7188, 0.6442], ["O", 0.2451, 0.5985, 0.8523], ["O", 0.8471, 0.3613, 0.7951], ["Pr", 0.7982, 0.1563, 0.6833], ["O", 0.5072, 0.1475, 0.8853], ["Pr", 0.5323, 0.9603, 0.73], ["Pr", 0.9403, 0.1629, 0.8206], ["O", 0.0546, 0.1193, 0.5451], ["O", 0.2136, 0.1977, 0.4707], ["Ga", 0.5418, 0.6804, 0.7307], ["Ga", 0.6269, 0.6286, 0.4927], ["Pr", 0.6379, 0.4523, 0.6561], ["O", 0.4604, 0.7762, 0.6942], ["Pr", 0.9638, 0.9756, 0.5944], ["O", 0.5068, 0.0522, 0.6074], ["O", 0.153, 0.8434, 0.88], ["Pr", 0.1786, 0.2687, 0.876], ["Pr", 0.231, 0.8895, 0.7174], ["O", 0.4667, 0.7958, 0.598], ["Pr", 0.1228, 0.6999, 0.6137], ["O", 0.1608, 0.7703, 0.7731], ["Pr", 0.9797, 0.4086, 0.6093], ["O", 0.5206, 0.7389, 0.5117], ["O", 0.6735, 0.2652, 0.6212], ["O", 0.9704, 0.9754, 0.7941], ["Ga", 0.4784, 0.2842, 0.9133], ["O", 0.0152, 0.4548, 0.4723], ["O", 0.05, 0.423, 0.8919], ["O", 0.7803, 0.1999, 0.8602], ["O", 0.6707, 0.5629, 0.5393], ["Pr", 0.5085, 0.7863, 0.8245], ["O", 0.4209, 0.1979, 0.7494], ["O", 0.2934, 0.1243, 0.5582], ["Pr", 0.6929, 0.3439, 0.5553], ["Pr", 0.9562, 0.4955, 0.8368], ["Ga", 0.0934, 0.1526, 0.6713], ["O", 0.8746, 0.9064, 0.8738], ["O", 0.9209, 0.7709, 0.7328], ["O", 0.1614, 0.0479, 0.758], ["O", 0.799, 0.4728, 0.9586], ["O", 0.9332, 0.7869, 0.6225], ["Pr", 0.7974, 0.6659, 0.584], ["Ga", 0.1639, 0.1884, 0.5811], ["O", 0.0423, 0.0061, 0.6906], ["Pr", 0.4837, 0.9894, 0.9285], ["O", 0.6106, 0.9643, 0.7989], ["Pr", 0.1859, 0.9787, 0.5147], ["O", 0.4474, 0.2824, 0.6612], ["O", 0.8611, 0.8824, 0.4386], ["O", 0.5822, 0.5346, 0.7158], ["O", 0.2149, 0.5622, 0.9569], ["Ga", 0.8505, 0.7536, 0.8651], ["O", 0.2815, 0.1438, 0.8267], ["O", 0.692, 0.7349, 0.8514], ["O", 0.372, 0.3861, 0.9851], ["O", 0.6732, 0.7001, 0.6437], ["O", 0.9559, 0.2881, 0.9578], ["O", 0.2686, 0.7718, 0.4748], ["Pr", 0.0221, 0.9458, 0.9149], ["O", 0.4024, 0.9587, 0.5209], ["O", 0.918, 0.7041, 0.8162], ["O", 0.8978, 0.3183, 0.5513], ["O", 0.7078, 0.0695, 0.9565], ["O", 0.9768, 0.1989, 0.7469], ["O", 0.987, 0.0367, 0.4707], ["O", 0.2298, 0.8156, 0.6547], ["Pr", 0.3213, 0.9534, 0.614], ["O", 0.6112, 0.1049, 0.4418], ["Ga", 0.3763, 0.1766, 0.6964], ["O", 0.4717, 0.7819, 0.9519], ["O", 0.2913, 0.9675, 0.9556], ["Pr", 0.2778, 0.4265, 0.6588], ["O", 0.8127, 0.0049, 0.6372], ["O", 0.3532, 0.4143, 0.8105], ["O", 0.8826, 0.9016, 0.9803], ["O", 0.2983, 0.4376, 0.7301], ["O", 0.028, 0.8173, 0.5039], ["O", 0.8061, 0.92, 0.5392], ["O", 0.1347, 0.0869, 0.6231], ["Ga", 0.7253, 0.3285, 0.8302], ["Pr", 0.2508, 0.5774, 0.7803], ["Pr", 0.5918, 0.9751, 0.5534], ["O", 0.1131, 0.1143, 0.9791], ["O", 0.6297, 0.6249, 0.9798], ["Pr", 0.4372, 0.594, 0.5632], ["O", 0.2191, 0.2346, 0.6928], ["O", 0.9774, 0.2652, 0.664], ["O", 0.9822, 0.5929, 0.5677], ["O", 0.1285, 0.6259, 0.4369], ["Pr", 0.9326, 0.3895, 0.7315], ["O", 0.7833, 0.4832, 0.6097], ["O", 0.5987, 0.1091, 0.6881], ["Ga", 0.9917, 0.0328, 0.7424], ["O", 0.4744, 0.6073, 0.8747], ["O", 0.3803, 0.355, 0.4453], ["O", 0.5863, 0.2978, 0.8083], ["O", 0.3621, 0.0205, 0.6849], ["Pr", 0.6624, 0.5736, 0.9032], ["O", 0.4378, 0.8992, 0.4378], ["O", 0.5951, 0.1664, 0.5333], ["Pr", 0.0003, 0.5316, 0.9427], ["Pr", 0.2913, 0.7262, 0.9068], ["Pr", 0.4922, 0.4016, 0.758], ["Pr", 0.4839, 0.1196, 0.818], ["Pr", 0.7689, 0.2654, 0.9244], ["O", 0.7444, 0.7072, 0.4674], ["O", 0.6589, 0.7917, 0.7385], ["O", 0.3544, 0.3674, 0.8944], ["Pr", 0.4148, 0.2377, 0.5197], ["O", 0.1043, 0.5266, 0.6514], ["O", 0.7886, 0.2638, 0.4692], ["O", 0.7608, 0.3607, 0.7017], ["O", 0.8835, 0.6283, 0.8969], ["O", 0.0401, 0.5426, 0.769], ["Pr", 0.9786, 0.2528, 0.4963], ["O", 0.0849, 0.3164, 0.818], ["O", 0.7668, 0.4391, 0.8673], ["O", 0.4463, 0.5629, 0.6339], ["Ga", 0.8971, 0.9007, 0.4959], ["Pr", 0.0961, 0.6287, 0.5126], ["Ga", 0.5552, 0.1701, 0.6388], ["O", 0.8173, 0.9997, 0.7296], ["Pr", 0.2147, 0.2452, 0.7684], ["Ga", 0.3702, 0.4917, 0.8588], ["O", 0.0658, 0.1, 0.8722]]}, "definitions": "The barrier for holes is the channel's valence edge less the insulator's, and that for electrons is the insulator's conduction edge less the channel's. By our own rule, the glass's valence edge passes over one filled level for every 20 anions, which in oxides usually puts it 0.2 to 0.7 eV under the highest, and with nitrogen can put it further. Its conduction edge passes over up to as many empty levels that are spread over fewer than ten atoms.", "run_times": ["r²SCAN and HSE06 on the channel's crystal in our DFT code (8 atoms): 44 s on 16 vCPUs (Intel Xeon).", "melt, quench and vibrations of the glass with PET-MAD, 6 runs (100 atoms): 1,234 to 2,004 s each on 4 vCPUs (AMD EPYC, Intel Xeon).", "r²SCAN relaxation of the glass in our DFT code, 6 runs (100 atoms): 270 to 1,003 s each on 16 vCPUs (AMD EPYC, Intel Xeon).", "levels of the glass in our DFT code, once with HSE06 and twice with dielectric-dependent PBE0, 6 runs (100 atoms): 258 to 734 s each on 16 vCPUs (AMD EPYC, Intel Xeon).", "melt and quench of the insulator on the channel with PET-MAD, 10 runs (229 atoms): 833 to 2,059 s each on 16 vCPUs (AMD EPYC, Intel Xeon).", "r²SCAN relaxation of the stack in our DFT code, 10 runs (229 atoms): 389 to 681 s each on 16 vCPUs (AMD EPYC, Intel Xeon)."]}